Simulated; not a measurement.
{"formula": "Sc8As3NS3", "space_group": "R-3m", "property": "Bader charges", "method": {"name": "r²SCAN, with Bader's analysis of the density", "program": "our DFT code", "known_error": "In our tests on over 100 crystals, our DFT code's and VASP's mean charges of an element differed by 0.01 e in the median, and by about 0.3 e at most, in perchlorates, where our DFT code's match a calculation with all the electrons."}, "notes": ["Sites are numbered by element in the order of the structure's list, and are given only where an element's atoms differ by 0.05 e or more.", "A Bader charge is not an oxidation state: in a salt it's usually smaller, and in an alloy it also counts how the atoms share the space.", "Our own script averages the atoms' charges, and gives any maximum of the density on a bond between two like atoms of a non-metal or metalloid to those atoms.", "Electrons between the atoms, as in an electride, count as an atom's unless the density has a maximum there."], "structure": {"cell": {"a": 7.394, "c": 18.301}, "sites": [["Sc", "6c", 0, 0, 0.2507], ["Sc", "18h", 0.1477, 0.8523, 0.0721], ["As", "9d", 0.5, 0, 0.5], ["N", "3a", 0, 0, 0], ["S", "9e", 0.5, 0, 0]], "relaxed_in": "r²SCAN", "starting_structure": "a calculated one from the Alexandria database"}, "values": {"mean_charges_e": {"Sc": 1.6, "As": -1.89, "N": -2.06, "S": -1.68}, "charges_of_unlike_sites_e": {"Sc1": 1.67, "Sc2": 1.57}, "mean_basin_volumes_Å3": {"Sc": 12.2, "As": 31.1, "N": 16.5, "S": 27.3}}, "ground_state": {"method": "r²SCAN", "program": "our DFT code", "energy_above_hull_meV_per_atom": 104, "magnetic_order": "none"}, "run_times": {"this_property": ["Our DFT code, r²SCAN single point with Bader charges (15 atoms, 7×7×7 k-mesh): 16 s on 16 vCPUs (Intel Xeon)."]}}